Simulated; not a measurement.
{"series": "Knocking atoms off a rearranged form of amorphous Si₃N₄ with NH₂ and NH, along the normal", "what_changes": "the kicked atoms", "about": "These values are gathered from the members' own records, and the series may have further members that aren't given here. A pair of members is compared in the methods that have both. The methods disagree on it if two put it in opposite orders, each by more than any stated margin, and it's otherwise too close to tell if one is within that margin. Signs are counted likewise. A percentage is null where the mean size is within the margin. Agreement between methods doesn't show that they're right.", "quantities": [{"quantity": "the least kick that takes it off, in eV", "methods_and_checks": ["Molecular dynamics in r²SCAN in VASP, on few k-points, with each threshold found to within 3%. Where surfaces are compared, each has one site, chosen for its few bonds to the host, and beside a foreign atom if any is. It needn't be the easiest site. A group's atoms all get the same velocity, and the threshold for a recoil of just one of them could be quite different. A sample was searched again in other functionals. Three thresholds in r²SCAN were checked against electron-beam damage. A threshold's largest part is the energy to free an atom, which was checked by 24 elements' cohesive energies, without zero-point or spin–orbit terms. In r²SCAN those are a mean of 0.36 eV (6%) off, and the differences between elements 0.51 eV (25%), of which 94% have the right sign. The three thresholds meet the marks that were set beforehand, and those differences miss theirs, of 20%. Neither check has a surface of this sort, so it's unchecked."], "members": [{"member": "H from atom 93, with 1 bond to N", "r²SCAN": 5.58}, {"member": "N from atom 79, with 3 bonds to Si", "r²SCAN": 11.5}, {"member": "NH from atom 94, with 2 bonds to Si", "r²SCAN": 10.3}, {"member": "NH₂ from atom 88, with 1 bond to Si", "r²SCAN": 5.91}, {"member": "Si from atom 73, with 4 bonds to N", "note": "It probably has to squeeze past another atom.", "r²SCAN": 18.6}, {"member": "Si(NH₂) from atom 68, with 3 bonds to N", "note": "Si(NH)(NH₂) leaves.", "r²SCAN": 14.8}]}, {"quantity": "the frozen removal energy, in eV", "methods_and_checks": ["In VASP, on few k-points. The energy to take the kicked atoms far away with every atom frozen, theirs and the slab's, as single points on the r²SCAN structure. The slab and the free atoms are each neutral, and each the lowest that a few starting spins led to. The other methods start from r²SCAN's electronic states, and only rVV10 has long-range dispersion. Nothing relaxes, so it's more than a desorption energy. It can't be measured."], "members": [{"member": "H from atom 93, with 1 bond to N", "r²SCAN": 5.16, "r²SCAN+rVV10": 5.18, "PBEsol": 5.42, "RPBE": 5.04, "HSE06": 5.23}, {"member": "N from atom 79, with 3 bonds to Si", "r²SCAN": 9.74, "r²SCAN+rVV10": 9.83, "PBEsol": 10.11, "RPBE": 9.2, "HSE06": 9.78}, {"member": "NH from atom 94, with 2 bonds to Si", "r²SCAN": 7.3, "r²SCAN+rVV10": 7.4, "PBEsol": 7.64, "RPBE": 6.73, "HSE06": 7.33}, {"member": "NH₂ from atom 88, with 1 bond to Si", "r²SCAN": 4.96, "r²SCAN+rVV10": 5.05, "PBEsol": 5.3, "RPBE": 4.64, "HSE06": 5.03}, {"member": "Si from atom 73, with 4 bonds to N", "r²SCAN": 14.75, "r²SCAN+rVV10": 14.93, "PBEsol": 15.44, "RPBE": 13.73, "HSE06": 15.23}, {"member": "Si(NH₂) from atom 68, with 3 bonds to N", "r²SCAN": 12.22, "r²SCAN+rVV10": 12.45, "PBEsol": 12.49, "RPBE": 11.15, "HSE06": 12.44}], "agreement": {"margin": 0.1, "all methods": {"on_each_member's_sign": {"agree": 6, "disagree": 0}, "on_each_pair's_order": {"agree": 15, "disagree": 0}}, "r²SCAN+rVV10 against r²SCAN": {"on_each_member's_sign": {"agree": 6, "disagree": 0}, "on_each_pair's_order": {"agree": 15, "disagree": 0}, "mean_difference": 0.118, "mean_absolute_difference_as_percent_of_the_mean_size": 1.3, "mean_absolute_difference_in_changes_between_members_as_percent_of_their_mean_size": 1.8}, "PBEsol against r²SCAN": {"on_each_member's_sign": {"agree": 6, "disagree": 0}, "on_each_pair's_order": {"agree": 15, "disagree": 0}, "mean_difference": 0.378, "mean_absolute_difference_as_percent_of_the_mean_size": 4.2, "mean_absolute_difference_in_changes_between_members_as_percent_of_their_mean_size": 3.4}, "RPBE against r²SCAN": {"on_each_member's_sign": {"agree": 6, "disagree": 0}, "on_each_pair's_order": {"agree": 15, "disagree": 0}, "mean_difference": -0.607, "mean_absolute_difference_as_percent_of_the_mean_size": 6.7, "mean_absolute_difference_in_changes_between_members_as_percent_of_their_mean_size": 9.5}, "HSE06 against r²SCAN": {"on_each_member's_sign": {"agree": 6, "disagree": 0}, "on_each_pair's_order": {"agree": 15, "disagree": 0}, "mean_difference": 0.152, "mean_absolute_difference_as_percent_of_the_mean_size": 1.7, "mean_absolute_difference_in_changes_between_members_as_percent_of_their_mean_size": 3.8}}}]}